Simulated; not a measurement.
{"material": "amorphous Al₂O₃", "defect": "interstitial Cl", "method": "These results are calculated by density functional theory, in the hybrid HSE06 unless a key names another functional. The film is modelled by 6 periodic cells, with no surface, which were chosen from 8 for a low energy and a wide gap. First the learned potential PET-MAD-S 1.6 quenched them from the melt at about 60 K/ps, with springs to keep hot anions from pairing. r²SCAN then aged each by keeping whichever of over 100 local disturbances lowered it, and r²SCAN+rVV10 relaxed it to zero stress. Plain r²SCAN then relaxed its atoms once more. Each site is a random hollow of a cell. The film only relaxes about the defect, and isn't melted or annealed with it, so an impurity that was there during growth may be bonded otherwise. The search can move the defect by a bond or more, and to another place at each charge. Our plane-wave PAW DFT code relaxed each charge at fixed volume and spin, first in r²SCAN (500 eV) from distorted starts and from the neighbouring charges' structures, and then in HSE06 (450 eV) from the best of those, at the k-point (¼, ¼, ¼), with Γ too for the band edges. Spin–orbit coupling and zero-point motion are left out. Charged cells have Kumagai and Oba's correction, and vertical levels that of Gake et al., both in our own code, with the film's dielectric constants from perturbation theory in r²SCAN, at Γ in one to three of its cells.", "known_error": "In our tests, mostly on vacancies, H and main-group guests in oxides and nitrides, a site's thermodynamic level in HSE06 moved by 0.05 eV in VASP at the same structures (root mean square), by 0.2 in a cell four times as large, and by 0.2 with 60% more starts, which moved a mean of six sites by 0.1. Most hardly moved, and a few by 1 eV or more. Those starts moved HSE06's vertical levels by 0.4 eV, and formation energies in both HSE06 and r²SCAN by 0.2, apart from two sites in Si₃N₄. Where we compared them, HSE06's gaps of such cells lay from about 1.5 eV under measured ones (SiO₂ and AlN) to about 1 over (Nb₂O₅), so whether a level near an edge is in a real film's gap isn't settled.", "check_against_measurements": "In HSE06, eleven vertical levels in amorphous oxides were 0.9 eV from measured absorption, photoemission and detrapping energies (root mean square), which misses our bar of 0.6, though an absorption also has the attraction that these leave out. The error in a change was 1.2 eV, against 2.1 for predicting none. HSE06's thermodynamic levels in two silicate glasses failed against redox potentials in melts: under 80% of pairs were in order, and changes were worse than predicting none. A melt compensates each charge and these cells don't, and the errors follow the defect's charge, by about 1 eV for each unit.", "definitions": "A level is the Fermi level at which two relaxed charges are equal in energy, whatever barrier lies between them. A vertical level keeps the atoms of its first charge, and has no attraction between electron and hole. Each method's edges are its own highest filled and lowest empty levels of the same cell with nothing added. They can be tail states, and they and the film's own traps can lie on the miscoordinated atoms that a fast quench leaves. U is the level at which a charge gains an electron less that at which it loses one. It is given only at sites where every carrier is on or beside the defect, so its mean needn't be the difference of the mean levels. A carrier counts as spread if under about half of it lies in a sphere of 15 atoms' volume. So small a cell can't hold a shallow, hydrogen-like state. A state with no unpaired electron is spin-restricted. Each method has its own state of each charge, which is the lowest that it found, except that one with a spread carrier has to be 0.7 eV lower to count, and one with a carrier trapped elsewhere 0.5 eV. Charges that weren't tried can be lower, as the film itself can trap further carriers. A bond is any contact within 0.45 Å of the covalent radii's sum that no third atom bridges at over 80°. Formation energies have the Fermi level at the method's own valence edge, and exchange atoms with Cl₂ molecules. They leave out what the glass itself gained, where undoing the defect shows a gain. An atom's spin or share is that in its Voronoi cell.", "charges_tried": ["+1", "0", "−1"], "site": "2 of 6", "place_angstrom": [3.56, 4.59, 2.99], "the_host_cells_atoms_by_number_of_bonds_in_r2scan": {"Al": {"4": 15, "5": 23, "6": 6}, "O": {"3": 53, "4": 13}}, "structure_before_relaxing_made_from_the_r2scan_host": {"lattice_angstrom": [[10.613, 0.201, -0.081], [0.205, 10.437, 0.081], [-0.082, 0.079, 10.507]], "positions_angstrom": {"Al1": [0.09, 1.56, 0.84], "Al2": [10.36, 4.73, 2.03], "Al3": [6.08, 9.12, 5.41], "Al4": [9.08, 7.19, 0.72], "Al5": [10.92, 10.19, 6.19], "Al6": [1.1, 4.56, 4.69], "Al7": [6.62, 8.23, 0.24], "Al8": [9.06, 8.56, 5.36], "Al9": [1.17, 6.33, 0.69], "Al10": [4.14, 3.89, 6.07], "Al11": [7.08, 5.2, 1.77], "Al12": [8.58, 2.74, 2.85], "Al13": [2.58, 0.48, 10.49], "Al14": [9.51, 4.34, 10.03], "Al15": [2.22, 7.5, 3.26], "Al16": [2.23, 0.08, 2.8], "Al17": [2.49, 2.92, 2.47], "Al18": [5.13, 1.25, 6.06], "Al19": [7.21, 7.86, 8.08], "Al20": [0.53, 5.56, 7.91], "Al21": [8.42, 10.6, 7.16], "Al22": [1.73, 3.21, 9.79], "Al23": [7.7, 0.56, 4.2], "Al24": [4.94, 3.39, 0.65], "Al25": [4.23, 6.46, 1.15], "Al26": [4.42, 6.78, 4.52], "Al27": [8.57, 10.39, 1.24], "Al28": [3.4, 0.84, 7.99], "Al29": [3.11, 9.39, 5.75], "Al30": [7.22, 7.48, 3.51], "Al31": [3.38, 5.25, 9.05], "Al32": [4.31, 8.61, 8.99], "Al33": [5.32, 0.55, 1.58], "Al34": [9.28, 2.84, 5.79], "Al35": [1.35, 7.0, 5.89], "Al36": [0.6, 8.96, 0.97], "Al37": [8.89, 1.88, 8.99], "Al38": [0.77, 8.59, 8.83], "Al39": [8.07, 4.79, 7.88], "Al40": [5.87, 0.5, 9.29], "Al41": [1.98, 2.05, 5.36], "Al42": [5.67, 2.74, 3.42], "Al43": [5.21, 6.2, 7.2], "Al44": [8.29, 5.3, 4.63], "O45": [8.32, 8.74, 7.01], "O46": [2.55, 9.13, 3.89], "O47": [5.61, 7.96, 4.1], "O48": [4.9, 7.86, 0.37], "O49": [7.68, 9.16, 4.2], "O50": [2.32, 1.61, 3.64], "O51": [1.3, 4.11, 2.92], "O52": [4.42, 4.56, 7.69], "O53": [2.65, 3.84, 5.13], "O54": [8.09, 3.51, 9.12], "O55": [4.93, 5.49, 5.53], "O56": [3.56, 0.18, 1.6], "O57": [6.92, 5.65, 3.52], "O58": [7.93, 7.68, 9.81], "O59": [6.89, 6.04, 7.9], "O60": [4.64, 10.19, 5.4], "O61": [0.76, 0.08, 1.77], "O62": [8.58, 7.0, 4.72], "O63": [9.1, 1.82, 7.19], "O64": [3.36, 1.94, 6.51], "O65": [9.35, 4.43, 3.54], "O66": [6.83, 9.94, 0.89], "O67": [7.57, 0.63, 8.7], "O68": [8.4, 4.39, 6.17], "O69": [5.33, 2.82, 5.15], "O70": [6.1, 9.01, 8.99], "O71": [10.71, 7.76, 10.08], "O72": [4.14, 6.87, 8.51], "O73": [3.13, 7.54, 5.64], "O74": [3.75, 6.57, 2.88], "O75": [10.49, 2.8, 9.6], "O76": [10.85, 8.54, 5.49], "O77": [1.85, 2.16, 0.93], "O78": [9.48, 8.92, 1.32], "O79": [8.15, 2.31, 4.53], "O80": [1.4, 6.33, 4.22], "O81": [1.78, 4.55, 8.55], "O82": [2.77, 6.14, 10.64], "O83": [0.5, 5.4, 6.19], "O84": [0.35, 2.83, 5.37], "O85": [1.73, 7.82, 1.67], "O86": [5.88, 7.9, 6.69], "O87": [1.59, 0.27, 5.76], "O88": [7.36, 7.29, 1.71], "O89": [10.36, 6.49, 1.81], "O90": [0.6, 4.6, 0.35], "O91": [8.48, 0.91, 2.59], "O92": [5.16, 1.19, 7.84], "O93": [9.6, 5.42, 8.55], "O94": [9.32, 0.88, 0.03], "O95": [9.36, 10.47, 5.44], "O96": [4.26, 3.12, 2.33], "O97": [1.21, 7.22, 7.77], "O98": [6.96, 3.41, 2.33], "O99": [9.81, 3.02, 1.61], "O100": [6.74, 0.37, 5.86], "O101": [2.28, 1.61, 9.1], "O102": [5.49, 5.13, 0.93], "O103": [5.94, 1.0, 3.18], "O104": [5.6, 1.76, 0.26], "O105": [8.56, 5.19, 0.74], "O106": [3.3, 9.5, 7.62], "O107": [3.5, 3.78, 10.14], "O108": [4.25, 10.33, 9.73], "O109": [1.6, 9.6, 10.1], "O110": [10.49, 9.99, 7.86], "Cl111": [3.56, 4.59, 2.99]}}, "gap_in_hse06_ev": 5.55, "gap_in_r2scan_ev": 4.45, "levels": [{"charges": "+1/0", "above_valence_edge_in_hse06_ev": 1.98, "below_conduction_edge_in_hse06_ev": 3.57, "above_valence_edge_in_r2scan_ev": 0.85}, {"charges": "0/−1", "above_valence_edge_in_hse06_ev": 0.94, "below_conduction_edge_in_hse06_ev": 4.61, "above_valence_edge_in_r2scan_ev": 0.19}, {"charges": "+1/−1", "above_valence_edge_in_hse06_ev": 1.46, "below_conduction_edge_in_hse06_ev": 4.09, "above_valence_edge_in_r2scan_ev": 0.52}], "vertical_levels": [{"from_charge": "+1", "to_charge": "0", "above_valence_edge_in_hse06_ev": 5.78, "below_conduction_edge_in_hse06_ev": -0.22, "notes_on_hse06": ["Here it lies within the conduction band."]}, {"from_charge": "0", "to_charge": "−1", "above_valence_edge_in_hse06_ev": 2.96, "below_conduction_edge_in_hse06_ev": 2.59}], "u_by_charge_in_hse06_ev": {"0": -1.04}, "states_in_hse06": [{"charge": "+1", "unpaired_electrons": 0, "carriers": "on or beside the defect", "lowest_of_the_charges_tried_at_fermi_levels": "below 1.46 eV", "formation_energy_in_hse06_ev": 1.42, "formation_energy_in_r2scan_ev": 2.2, "correction_included_in_hse06_ev": 0.35, "bonds_of_the_added_Cl": "O at 1.64 Å", "new_bonds_between_anions": ["O74–Cl111 at 1.64 Å"], "other_minima": [{"uncorrected_energy_over_this_in_hse06_ev": 0.2, "unpaired_electrons": 0}, {"uncorrected_energy_over_this_in_hse06_ev": 1.25, "unpaired_electrons": 2, "carriers": "some trapped elsewhere in the film"}], "unpaired_electrons_tried_in_either_method": [0, 2], "starts": {"HSE06": 3, "r²SCAN": 22}, "largest_force_ev_per_angstrom": 0.031, "relaxed_positions_of_atoms_that_moved_over_0.15_angstrom": {"Al3": [6.13, 9.18, 5.78], "Al8": [9.05, 8.62, 5.21], "Al13": [2.67, 0.21, 10.42], "Al15": [2.18, 7.62, 3.41], "Al19": [7.43, 7.84, 8.26], "Al25": [4.49, 6.41, 0.29], "Al26": [4.51, 7.16, 5.13], "Al29": [2.98, 9.55, 5.73], "Al31": [3.25, 5.04, 9.03], "Al32": [4.46, 8.64, 8.46], "Al43": [5.26, 6.08, 7.42], "O45": [7.89, 8.77, 6.79], "O46": [2.49, 9.28, 3.92], "O47": [5.88, 8.03, 4.47], "O48": [5.12, 7.87, 0.79], "O49": [7.94, 9.2, 3.91], "O55": [4.9, 5.59, 5.72], "O58": [8.06, 7.71, 9.88], "O72": [4.37, 6.77, 8.88], "O73": [2.93, 7.72, 5.76], "O74": [3.87, 6.97, 3.41], "O81": [1.72, 4.36, 8.49], "O86": [5.27, 7.93, 6.87], "O87": [1.45, 0.37, 5.82], "O101": [2.31, 1.49, 9.21], "O102": [5.67, 5.03, 0.55], "O106": [3.18, 9.59, 7.57], "O108": [4.33, 10.16, 9.63], "O110": [10.33, 9.8, 7.9], "Cl111": [4.01, 5.44, 2.82]}}, {"charge": "0", "unpaired_electrons": 1, "carriers": "on or beside the defect", "formation_energy_in_hse06_ev": 3.4, "formation_energy_in_r2scan_ev": 3.05, "bonds_of_the_added_Cl": "Al at 2.37, Al at 2.38, Al at 2.59 Å", "atoms_with_most_spin": [{"atom": "O53", "spin": 0.63, "from_the_added_atom_angstrom": 2.3, "bonds": "Al at 1.85, Al at 1.95, Al at 2.08 Å"}, {"atom": "Cl111", "spin": 0.29}], "other_minima": [{"uncorrected_energy_over_this_in_hse06_ev": 0.17, "unpaired_electrons": 1}], "unpaired_electrons_tried_in_either_method": [1], "starts": {"HSE06": 2, "r²SCAN": 16}, "largest_force_ev_per_angstrom": 0.024, "relaxed_positions_of_atoms_that_moved_over_0.15_angstrom": {"Al6": [0.89, 4.57, 4.6], "Al10": [4.23, 3.87, 6.19], "Al12": [8.48, 2.57, 2.75], "Al24": [5.01, 3.32, 0.5], "Al33": [5.25, 0.73, 1.58], "O47": [5.71, 7.85, 4.24], "O53": [2.62, 3.96, 5.26], "O57": [7.1, 5.59, 3.51], "O65": [9.74, 4.66, 3.76], "O74": [3.82, 6.93, 2.83], "O96": [4.4, 2.48, 1.99], "O104": [5.74, 1.74, 0.07], "Cl111": [3.99, 4.44, 3.47]}}, {"charge": "−1", "unpaired_electrons": 0, "lowest_of_the_charges_tried_at_fermi_levels": "above 1.46 eV", "formation_energy_in_hse06_ev": 4.34, "formation_energy_in_r2scan_ev": 3.24, "correction_included_in_hse06_ev": -0.02, "bonds_of_the_added_Cl": "Al at 2.35, Al at 2.35, Al at 2.59 Å", "unpaired_electrons_tried_in_either_method": [0], "starts": {"HSE06": 1, "r²SCAN": 10}, "largest_force_ev_per_angstrom": 0.018, "relaxed_positions_of_atoms_that_moved_over_0.15_angstrom": {"Al24": [5.02, 3.33, 0.5], "Al33": [5.24, 0.75, 1.57], "O47": [5.7, 7.89, 4.25], "O53": [2.57, 3.84, 5.43], "O74": [3.82, 7.03, 2.81], "O96": [4.4, 2.45, 1.97], "O104": [5.75, 1.75, 0.06], "Cl111": [4.09, 4.53, 3.27]}}]}